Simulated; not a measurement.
{"formula": "NbAuAl", "space_group": "I4mm", "property": "Bader charges", "method": {"name": "r²SCAN, with Bader's analysis of the density", "program": "our DFT code", "known_error": "In our tests on over 100 crystals, our DFT code's and VASP's mean charges of an element differed by 0.01 e in the median, and by about 0.3 e at most, in perchlorates, where our DFT code's match a calculation with all the electrons."}, "notes": ["A Bader charge is not an oxidation state: in a salt it's usually smaller, and in an alloy it also counts how the atoms share the space.", "Our own script averages the atoms' charges, and gives any maximum of the density on a bond between two like atoms of a non-metal or metalloid to those atoms.", "Electrons between the atoms, as in an electride, count as an atom's unless the density has a maximum there.", "The values leave out spin–orbit coupling."], "values": {"mean_charges_e": {"Nb": 0.48, "Au": -1.52, "Al": 1.04}, "mean_basin_volumes_Å3": {"Nb": 17.1, "Au": 22.6, "Al": 10.0}}, "structure": {"cell": {"a": 2.992, "c": 11.097}, "sites": [["Nb", "2a", 0, 0, 0], ["Au", "2a", 0, 0, 0.3158], ["Al", "2a", 0, 0, 0.6681]], "relaxed_in": "r²SCAN", "starting_structure": "a calculated one from the Alexandria database"}, "ground_state": {"method": "r²SCAN", "program": "our DFT code", "energy_above_hull_meV_per_atom": 70, "magnetic_order": "none"}, "run_times": {"this_property": ["Our DFT code, r²SCAN single point with Bader charges (3 atoms, 4,096 k-points): 31 s on 4 vCPUs (Intel Xeon)."]}}